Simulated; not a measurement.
{"step": "Si–O + H₂ → Si–H + H–O", "site": "one of the stack's own Si–O bonds", "place": "1.5 Å into the amorphous SiO₂ from interface 1, amorphous Hf₀.₅Zr₀.₅O₂ under amorphous SiO₂", "stack": "amorphous Hf₀.₅Zr₀.₅O₂ on amorphous SiO₂", "series": ["the reactions of one bond (at Si136–O207, one of the stack's own Si–O bonds) in a stack of amorphous Hf₀.₅Zr₀.₅O₂ on amorphous SiO₂, by the reagent"], "model": "The clean cell has 225 atoms and is 11.0 × 11.0 Å in the plane. It repeats 12 Å of amorphous Hf₀.₅Zr₀.₅O₂ and 12 Å of amorphous SiO₂, with no vacuum. The periodic stack has 12 Å of amorphous Hf₀.₅Zr₀.₅O₂ and 12 Å of amorphous SiO₂, with two abrupt interfaces and no hydrogen. Both glasses were melted and quenched together, with walls to keep their cations from mixing, on the learned potential NEP89, and then annealed on the learned potential PET-MAD, while a restraint kept the layers from polarising along the normal. This one was chosen from 12 that r²SCAN relaxed, by their energies, gaps, built-in fields and odd coordinations. It was made with Hf, of which Zr then replaced half. r²SCAN aged it by keeping whichever of 483 local disturbances lowered it, and relaxed its atoms and its period at a fixed area. It is one model of many possible local structures.", "method": "Plane-wave PAW DFT in our DFT code, with waves that fade out about a cutoff of 510 eV and end at 561, the one k-point (¼, ¼, ¼) and 0.01 eV of Gaussian smearing. A model of springs sketched routes for this step, with its possible partners and the sides from which they meet. A learned potential followed those, and proposed 2 routes. The meta-GGA r²SCAN took a single point at each one's top, and relaxed the ends of the lowest 1, with all atoms free in a fixed lattice. It ran a climbing-image nudged elastic band of five inner images on 1 of them. The screened hybrid HSE06 then relaxed that route's ends and band again. The values in the double range-separated hybrid HISS are single points on HSE06's structures. The values in r²SCAN+rVV10 and the GGA RPBE are single points on r²SCAN's structures. The periodic images of each stage's fitted dipole are removed by this study's own model of layered dielectrics. Every functional's start, top and end were solved with a search for lower electronic states. This is one step at one site of one model, and another mechanism can be lower. The energies have no vibrations, tunnelling or temperature.", "known_errors": "Against 10 measured activation energies of H₂'s reaction with dangling bonds and of the H's loss, with zero-point terms, HSE06 was 0.35 eV off on average (16% of their size). That missed our marks, but beat predicting no change between like cases. The others' mean misses were: HISS 0.36 eV (17%), r²SCAN 0.39 eV (18%). At the Si and Ge of a channel, its barriers counted from H₂ in the gas were on average 0.33 eV too low (21%), and its energies to free an H atom 0.48 eV too high (18%). Some of the measured barriers count from H₂ dissolved in the oxide, which could move that first error by 0.1 eV (6%) either way. Those are all in Si, SiGe, SiC or SiO₂, and no other material's, passivant's or step's energy was checked. In 162 cases drawn at random, a wider search from another seed found a top over 0.1 eV lower in r²SCAN for 11, by up to 1.05 eV (65% of its barrier). In 124 cases, VASP's r²SCAN barrier on the same structures differed by 0.01 eV on average (0.9%).", "conventions": "The reaction energy is the end's less the start's. Each is this route's own local minimum, with the reactants or the products side by side, and their lowest form can lie well under it. Atoms keep their numbers in the clean stack, but for added ones and the site's own H, which follow those, and z runs across the layers. Each near atom is given in one periodic image, so a bond may cross the cell's edge. An IAO charge is an atom's charge in our DFT code's intrinsic atomic orbitals.", "bonds_in_HSE06": {"broken": ["Si136–O207", "H226–H227"], "formed": ["Hf28–O89", "Si136–H226", "O207–H227"]}, "barrier_eV": {"HSE06": 0.7, "HISS": 0.86, "r²SCAN": 0.74, "r²SCAN+rVV10": 0.75, "RPBE": 0.51}, "reverse_barrier_eV": {"HSE06": 1.0, "HISS": 1.17, "r²SCAN": 0.84, "r²SCAN+rVV10": 0.83, "RPBE": 0.54}, "reaction_energy_eV": {"HSE06": -0.3, "HISS": -0.31, "r²SCAN": -0.1, "r²SCAN+rVV10": -0.08, "RPBE": -0.04}, "eV over the neutral site alone and H₂ in the gas": {"start": {"HSE06": 0.67, "HISS": 0.64, "r²SCAN": 0.58, "r²SCAN+rVV10": 0.48, "RPBE": 0.89}, "top": {"HSE06": 1.37, "HISS": 1.5, "r²SCAN": 1.32, "r²SCAN+rVV10": 1.23, "RPBE": 1.4}, "end": {"HSE06": 0.37, "HISS": 0.33, "r²SCAN": 0.48, "r²SCAN+rVV10": 0.4, "RPBE": 0.86}}, "agreement_of_the_functionals": {"spread_of_the_barrier": "0.35 eV, or 50% of HSE06's barrier", "all_give_the_reaction_energy_one_sign": true}, "paths": {"HSE06": {"distance_along_it_angstrom": [0.0, 1.28, 2.49, 3.46, 4.69, 6.12, 7.36], "uncorrected_energy_eV": [0.0, 0.08, 0.21, 0.11, 0.7, -0.16, -0.3], "lengths_angstrom": {"Hf28–O89": [2.87, 2.82, 2.68, 2.44, 2.48, 2.49, 2.45], "Si136–O207": [1.67, 1.77, 2.58, 2.87, 2.72, 3.02, 3.09], "Si136–H226": [2.56, 2.39, 2.42, 2.49, 1.71, 1.46, 1.44], "O207–H227": [2.49, 2.47, 2.5, 2.17, 1.3, 0.97, 0.96], "H226–H227": [0.74, 0.74, 0.74, 0.74, 0.92, 1.47, 1.92]}}, "r²SCAN": {"distance_along_it_angstrom": [0.0, 1.36, 2.26, 3.45, 4.79, 6.19, 7.51], "uncorrected_energy_eV": [0.0, 0.07, 0.27, 0.09, 0.74, 0.04, -0.1], "lengths_angstrom": {"Hf28–O89": [2.95, 2.91, 2.83, 2.69, 2.76, 2.76, 2.57], "Si136–O207": [1.67, 1.78, 2.27, 2.87, 2.71, 3.0, 3.07], "Si136–H226": [2.57, 2.39, 2.4, 2.53, 1.71, 1.46, 1.44], "O207–H227": [2.49, 2.51, 2.43, 2.24, 1.29, 0.97, 0.96], "H226–H227": [0.74, 0.74, 0.74, 0.74, 0.92, 1.46, 1.9]}}}, "hydrogen's_vibrations_in_r²SCAN": {"moving_atoms_with_all_others_held": ["H226", "H227"], "harmonic_modes_per_cm": {"start": [391, 445, 477, 582, 740, 4467], "top": ["521i", 949, 1118, 1268, 1587, 2132], "end": [362, 854, 868, 1014, 2446, 3611], "H₂ in the gas": [4437]}, "zero_point_energy_to_add_eV": {"barrier": {"H": -0.003, "D": -0.002}, "top_over_H₂_in_the_gas": {"H": 0.16, "D": 0.11}, "reverse_barrier": {"H": -0.13, "D": -0.092}, "reaction_energy": {"H": 0.127, "D": 0.09}}}, "rates": {"about": "Estimates as (kT/h) exp(−barrier/kT), with any zero-point term above, and with no entropy or tunnelling. They are for atoms that already lie as at that end, so the supply of a reactant isn't in them. A barrier under 0.15 eV has none, nor has a path with no top between its ends, or an end that is held or that lies over a dip. The isotope ratio is from the harmonic partition functions of the modes above. An error of 0.1 eV is a factor of 18 at 125 °C, and of 6 at 400 °C.", "forward at 125 °C": {"log10_per_second": {"HSE06": 4.1, "HISS": 2.1, "r²SCAN": 3.6, "r²SCAN+rVV10": 3.5, "RPBE": 6.5}, "spread_in_decades": 4.4, "rate_over_that_with_D_for_every_moving_H": 1.8}, "forward at 400 °C": {"log10_per_second": {"HSE06": 7.9, "HISS": 6.7, "r²SCAN": 7.6, "r²SCAN+rVV10": 7.6, "RPBE": 9.4}, "spread_in_decades": 2.7, "rate_over_that_with_D_for_every_moving_H": 1.9}, "reverse at 125 °C": {"log10_per_second": {"HSE06": 1.9, "HISS": -0.2, "r²SCAN": 3.9, "r²SCAN+rVV10": 4.1, "RPBE": 7.7}, "spread_in_decades": 7.9, "rate_over_that_with_D_for_every_moving_H": 3.9}, "reverse at 400 °C": {"log10_per_second": {"HSE06": 6.6, "HISS": 5.4, "r²SCAN": 7.8, "r²SCAN+rVV10": 7.9, "RPBE": 10.1}, "spread_in_decades": 4.7, "rate_over_that_with_D_for_every_moving_H": 2.5}}, "electrons_in_HSE06": {"gap of amorphous Hf₀.₅Zr₀.₅O₂, eV": 5.31, "start": {"iao_charges": {"H226": 0.01, "H227": 0.0, "Si136": 1.78, "O207": -0.9}}, "top": {"iao_charges": {"H226": -0.14, "H227": 0.23, "Si136": 1.69, "O207": -0.77}, "localised orbitals over the valence edge of amorphous Hf₀.₅Zr₀.₅O₂": [{"eV": -0.16, "spin": "both", "filling": 1.0, "largest_shares": {"H226": 0.2, "O207": 0.2, "O48": 0.12, "O173": 0.06}}]}, "end": {"iao_charges": {"H226": -0.18, "H227": 0.39, "Si136": 1.55, "O207": -0.77}}}, "ends_in_HSE06": {"start": [{"atom": "H226", "bonds_angstrom": {"H227": 0.738}}, {"atom": "H227", "bonds_angstrom": {"H226": 0.738}}, {"atom": "Si136", "bonds_angstrom": {"O48": 1.611, "O173": 1.623, "O88": 1.644, "O207": 1.669}, "bond_angles_degrees": [100.6, 101.6, 103.5, 110.1, 111.0, 129.0]}, {"atom": "O207", "bonds_angstrom": {"Si136": 1.669, "Hf36": 2.141, "Hf40": 2.402}, "bond_angles_degrees": [96.9, 112.6, 150.4]}], "end": [{"atom": "H226", "bonds_angstrom": {"Si136": 1.44}}, {"atom": "H227", "bonds_angstrom": {"O207": 0.962}}, {"atom": "Si136", "bonds_angstrom": {"H226": 1.44, "O173": 1.614, "O48": 1.621, "O88": 1.628}, "bond_angles_degrees": [102.1, 104.9, 108.1, 110.7, 115.3, 115.8]}, {"atom": "O207", "bonds_angstrom": {"H227": 0.962, "Hf40": 2.066, "Hf36": 2.131}, "bond_angles_degrees": [111.6, 114.5, 131.8]}]}, "near_atoms_in_HSE06_angstrom": {"start": {"H227": [1.02, -0.26, 0.83], "H226": [0.83, 0.12, 1.43], "O207": [-0.84, 0.07, -0.8], "Si136": [-1.61, 0.2, 0.67], "O48": [-1.37, 1.76, 1.0], "O44": [-1.52, -2.34, -0.04], "O46": [1.7, 1.64, -0.77], "Hf40": [0.83, 0.81, -2.36], "Hf36": [-1.5, -1.63, -1.93], "Si154": [-0.07, -3.0, 0.01], "O162": [0.58, -2.42, -1.4], "O197": [0.92, -2.61, 1.2], "O173": [-1.27, -0.54, 2.08], "Si125": [2.56, 1.82, 0.57], "O49": [3.34, 0.4, 0.79], "Si148": [-1.71, 3.2, 0.38], "O88": [-3.22, -0.11, 0.52], "O185": [1.8, 2.12, 1.99], "O209": [-1.38, 3.43, -1.17], "O114": [-0.37, -0.71, -3.5], "Si151": [1.62, -2.38, 2.63], "O45": [0.7, -1.36, 3.49], "O198": [-0.68, 1.99, -3.34], "Si144": [-0.91, -1.45, 3.35], "O177": [-2.95, -0.59, -2.94], "O52": [3.11, -1.85, 2.32], "Si122": [-4.46, 0.52, 1.37], "O94": [-3.85, 1.31, 2.64], "O89": [-1.58, -2.73, -10.88], "Hf28": [-2.01, -4.98, 11.88]}, "top, those over 0.1 Å from the start": {"H227": [0.0, 0.0, 0.0], "H226": [0.08, -0.16, 0.9], "O207": [-0.29, 0.12, -1.26], "Si136": [-1.62, -0.23, 1.08], "O48": [-1.5, 1.41, 0.83], "O44": [-1.35, -1.8, 0.13], "O46": [1.87, 1.89, -0.76], "Hf40": [1.04, 1.05, -2.37], "Hf36": [-1.33, -1.46, -2.07], "Si154": [-0.06, -2.87, 0.12], "O162": [0.59, -2.53, -1.34], "O197": [0.95, -2.51, 1.29], "O173": [-1.43, -0.53, 2.65], "Si125": [2.62, 1.86, 0.66], "O49": [3.2, 0.35, 0.86], "Si148": [-1.67, 2.9, 0.27], "O88": [-3.25, -0.42, 0.86], "O209": [-1.27, 3.09, -1.28], "O114": [-0.34, -0.77, -3.75], "Si151": [1.65, -2.4, 2.74], "O45": [0.78, -1.4, 3.67], "O198": [-0.53, 2.04, -3.49], "Si144": [-0.82, -1.56, 3.73], "O177": [-2.86, -0.51, -2.97], "O52": [3.15, -1.89, 2.43], "O94": [-3.92, 1.41, 2.63], "O89": [-1.66, -2.91, -11.02], "Hf28": [-2.02, -4.85, 11.97]}, "end, those over 0.1 Å from the start": {"H227": [-0.54, 0.63, -0.43], "H226": [-0.64, -0.67, 0.98], "O207": [-0.5, 0.21, -1.3], "Si136": [-1.71, 0.11, 1.54], "O48": [-1.35, 1.61, 1.02], "O44": [-1.51, -2.34, -0.22], "O46": [1.81, 1.69, -0.83], "Hf40": [1.04, 0.88, -2.5], "Hf36": [-1.37, -1.59, -2.05], "O162": [0.68, -2.48, -1.42], "O197": [0.8, -2.52, 1.21], "O173": [-1.58, -0.11, 3.14], "O49": [3.2, 0.32, 0.83], "Si148": [-1.66, 3.06, 0.37], "O88": [-3.21, -0.31, 1.09], "O209": [-1.29, 3.19, -1.18], "O114": [-0.24, -0.71, -3.68], "Si151": [1.5, -2.38, 2.65], "O198": [-0.51, 2.04, -3.47], "Si144": [-0.92, -1.42, 3.84], "O177": [-2.85, -0.59, -3.01], "O52": [3.01, -1.9, 2.38], "Si122": [-4.55, 0.48, 1.55], "O94": [-4.08, 1.44, 2.76], "O89": [-1.65, -2.89, -11.06], "Hf28": [-2.01, -4.83, 11.97]}}, "run_times": ["r²SCAN relaxation in our DFT code (225 atoms): 88 s on 16 vCPUs (AMD EPYC).", "r²SCAN single point with a search for lower states in our DFT code, 4 runs (225 to 227 atoms): 170 to 435 s each on 16 vCPUs (AMD EPYC, AMD EPYC 9755, Intel Xeon).", "sketches of the reaction's routes from a model of springs: 5 s on 2 vCPUs (AMD EPYC).", "searches for saddles and their ends with a learned potential, and not DFT (227 atoms): 14 s on one shared H100.", "r²SCAN single point in our DFT code, 2 runs (227 atoms): 63 to 71 s each on 16 vCPUs (AMD EPYC, Intel Xeon).", "r²SCAN relaxation of a reaction's end in our DFT code, 2 runs (227 atoms): 189 to 351 s each on 16 vCPUs (AMD EPYC).", "r²SCAN elastic band in our DFT code (227 atoms): 1,109 s on 16 vCPUs (AMD EPYC).", "HSE06 relaxation in our DFT code (225 atoms): 561 s on 16 vCPUs (AMD EPYC).", "HSE06 single point with a search for lower states in our DFT code (225 atoms): 45 s on one H200.", "HSE06 relaxation of a reaction's end in our DFT code, 2 runs (227 atoms): 1,314 to 1,995 s each on 16 vCPUs (Intel Xeon).", "HSE06 elastic band in our DFT code (227 atoms): 3,700 s on 32 vCPUs (AMD EPYC).", "HSE06 single point with a search for lower states in our DFT code, 3 runs (227 atoms): 884 to 1,596 s each on 32 vCPUs (AMD EPYC).", "HISS single point with a search for lower states in our DFT code, 3 runs (227 atoms): 847 to 2,658 s each on 32 vCPUs (AMD EPYC, Intel Xeon).", "HISS single point with a search for lower states in our DFT code (225 atoms): 69 s on one H200.", "RPBE single point with a search for lower states in our DFT code, 4 runs (225 to 227 atoms): 106 to 173 s each on 16 vCPUs (AMD EPYC, AMD EPYC 9755, Intel Xeon).", "r²SCAN+rVV10 single point with a search for lower states in our DFT code, 4 runs (225 to 227 atoms): 119 to 168 s each on 16 vCPUs (AMD EPYC, Intel Xeon).", "r²SCAN displacements of hydrogen in our DFT code, 3 runs (227 atoms): 523 to 797 s each on 16 vCPUs (Intel Xeon, Intel Xeon 6975P-C)."]}